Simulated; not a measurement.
{"formula": "V4Mn5Zn", "space_group": "P4/mmm", "property": "orbital make-up of the electronic states", "method": {"name": "r²SCAN, with Löwdin's projections of the states", "program": "our DFT code", "known_error": "In our tests on 61 crystals, our DFT code and VASP agreed within 0.05 eV on a centre and 1 point on a share nine times in ten, but another choice of orbitals often changes a share by 10 to 60% of itself, and typically moves a centre by 0.1 eV, or by 0.3 for an early metal's d and 0.7 for a metal's p."}, "notes": ["Our DFT code projects the states on free atoms' orbitals, made orthogonal by Löwdin's method, and our own script averages over energy, so counts and shares are approximate.", "A shell's centre is the mean energy of the middle 80% of its filled states, over all its element's atoms, and its marks are the means around their 10% and 90% points. Its count includes its share of the bonds, so a formally empty shell has one too.", "In our tests against measurement (in arXiv:1505.05245 and arXiv:2007.11150), r²SCAN put the d states of Zn and Cd 1.6 to 3.2 eV too high.", "Energies are from the Fermi level, and states are counted down to −12 eV, or −17 for V 3d and Zn 3d. A shell may have gaps between its marks, so its centre is a mean and needn't be a level. Weight in a distant band can pull a mark far out, and the centre too.", "Densities of states are of both spins, and are converged to about 5%, except beside narrow peaks and in dips. Those at the Fermi level are averaged over about 0.1 eV, so beside a steep edge they take in its tail.", "The rest of the states lies in shells that aren't named, such as most elements' outer s, or in no orbital, as between the atoms. Most metals' empty p shells aren't projected on, so their neighbours' counts and shares take in part of that weight.", "The remaining notes are on the crystal's structure and ground state.", "r²SCAN can give a metal moments that are too large, or that the real one lacks, and can choose the wrong order.", "r²SCAN's large moments on V or Mn made several metals' volumes over 5% too large in our tests."], "values": {"filled_shells": {"V 3d": {"electrons_per_atom": 3.9, "centre_eV": -1.79, "lower_mark_eV": -3.5, "upper_mark_eV": -0.5}, "Mn 3d": {"electrons_per_atom": 5.8, "centre_eV": -2.58, "lower_mark_eV": -3.8, "upper_mark_eV": -1.1}, "Zn 3d": {"electrons_per_atom": 9.9, "centre_eV": -7.58, "lower_mark_eV": -7.8, "upper_mark_eV": -7.3}}, "states_at_the_fermi_level_per_eV_per_atom": 0.42, "mean_states_per_eV_per_atom_in_ranges_from_the_fermi_level": {"−1.5 to 0 eV": 0.92, "−0.3 to 0 eV": 0.49, "0 to 0.3 eV": 0.3, "0 to 1.5 eV": 0.59}, "shares_at_the_fermi_level_percent": {"V 3d": 52, "Mn 3d": 26, "the rest": 22}, "states_at_the_fermi_level_per_eV_per_atom_of_its_element": {"V 3d": 0.55, "Mn 3d": 0.22, "Zn 3d": 0.004}}, "structure": {"cell": {"a": 3.053, "c": 14.643}, "sites": [["V", "2g", 0, 0, 0.1014], ["V", "2g", 0, 0, 0.3056], ["Mn", "1c", 0.5, 0.5, 0], ["Mn", "2h", 0.5, 0.5, 0.2008], ["Mn", "2h", 0.5, 0.5, 0.3977], ["Zn", "1b", 0, 0, 0.5]], "relaxed_in": "r²SCAN", "starting_structure": "a calculated one from the Alexandria database"}, "ground_state": {"method": "r²SCAN", "program": "our DFT code", "energy_above_hull_meV_per_atom": 10, "magnetic_order": "antiferromagnetic"}, "notes_on_the_results": {"notes": ["Within 1.5 eV of the Fermi level the density of states, per eV and atom and averaged over about 0.1 eV, is highest (1.45) at the upper end of that range. Within 1.5 eV of the Fermi level it is lowest (0.28) at +0.15 eV."]}, "run_times": {"this_property": ["Our DFT code, r²SCAN single point with density of states (20 atoms, 432 k-points, 1,323-point k-mesh for the density of states, spin-polarised): 98 s on 16 vCPUs (AMD EPYC)."]}}